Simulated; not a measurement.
{"formula": "CsMnZrS3", "space_group": "Cmcm", "property": "magnetic ground state among collinear orders", "method": {"name": "r²SCAN+rVV10", "program": "dft", "known_error": "On metals of V to Ni other than oxides and halides in our tests, it told rightly whether a magnet has a net moment or is an antiferromagnet in 82 of 96, made strong magnets' net moments 14% too large on average, and gave moments to 13 of 22 that have no magnetic order. Its competing phases and elements may have used any of our builds. Put on one zero, their energies agreed within 0.13 meV per atom in nine of ten, but about one magnetic run in fifty ended in another state."}, "notes": ["The moments are spins alone, and a site's is that within a sphere whose radius is about 0.4 of its atom's shortest bond.", "A label such as S1 counts that element's sites, in the structure's order.", "Without a U, r²SCAN+rVV10 can turn an insulating sulfide or selenide with moments into a metal, as r²SCAN did GaV₄S₈ in our tests, though most such metals had no gap in HSE06 either.", "r²SCAN+rVV10 can give a metal moments that are too large, or that the real one lacks, and can choose the wrong order."], "caution": "Some of these results are doubtful; see the notes after them.", "structure": {"cell": {"a": 3.831, "b": 15.396, "c": 9.982}, "sites": [["Cs", "4c", 0, 0.2612, 0.25], ["Mn", "4c", 0, 0.5384, 0.25], ["Zr", "4a", 0, 0, 0], ["S", "4c", 0, 0.9476, 0.25], ["S", "8f", 0, 0.3866, 0.5479]], "relaxed_in": "r²SCAN+rVV10", "starting_structure": "a calculated one from the Alexandria database"}, "values": {"magnetic_order": "ferromagnetic", "kind_of_order_is_decided_in_this_method": false, "net_moment_μB_per_formula_unit": 4.0, "magnetisation_T": 0.32, "site_moments_μB": {"Mn": 3.73, "Zr": -0.25, "S1": 0.07, "S2": 0.04}, "spin_polarisation_at_fermi_level_percent": -100, "whole_band_gap_of_the_insulating_spin_eV": 1.14, "list_of_orders": [{"order": "spins opposed in none of the Mn–Mn pairs at 3.83 Å, none at 5.13 Å and all at 7.93 Å", "energy_meV_per_magnetic_atom": -0.1}, {"order": "parallel spins", "energy_meV_per_magnetic_atom": 0}, {"order": "spins opposed in all of the Mn–Mn pairs at 3.83 Å, all at 5.13 Å and half at 7.93 Å", "energy_meV_per_magnetic_atom": 36}, {"order": "spins opposed in none of the Mn–Mn pairs at 3.83 Å, half at 5.13 Å and none at 7.93 Å", "energy_meV_per_magnetic_atom": 88}]}, "ground_state": {"method": "r²SCAN+rVV10", "program": "dft", "energy_above_hull_meV_per_atom": 16}, "notes_on_the_results": {"notes": ["By their coarse meshes of k-points, the list's energies can be several meV off.", "The polarisation is averaged over about 0.1 eV, and is negative since it favours the minority spin.", "The magnetic order is undecided, since the lowest states are too close to rank with confidence. One of them has opposed spins and no net moment, and the values are for another. The pairs that S bridges at over 140° are Zr–S–Zr at 4.99 Å (144°), all parallel.", "No state is clearly lower than this one, of those found from ten collinear starts. The list's distances and energies, per Mn, are from rougher runs with fewer k-points, on the structure relaxed from parallel spins. With the full k-points, and relaxed only where that promised a gain, the best other state lies 0.1 meV per Mn lower. That is so slight that parallel spins are shown by convention. The list leaves out further states, from +93 up.", "It is a half-metal, with its gap in the majority spin."]}}